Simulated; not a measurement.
{"formula": "Ta2NbW3Mo6", "space_group": "Immm", "property": "optical response and colour of a metal", "method": {"name": "r²SCAN", "program": "dft", "known_error": "In our tests on 21 metals, its reflectance near 633 nm missed the measured one by 4 percentage points in the median, but by 19 to 28 in copper, TiN and AuAl₂, and in an earlier test by 38 in VN."}, "notes": ["The spectrum is that of independent particles, without local fields or spin–orbit coupling. The free electrons' damping isn't calculated, but taken as 0.1 eV. The transitions between bands are smeared by 0.1 eV, and their lifetimes, which would smooth peaks and dips, are left out.", "A reflectance is a flat surface's at normal incidence, and the colour is that of its mirror reflection in daylight. They and ε are means over polarisations. The film is free-standing and has that mean ε, and the sunlight is AM1.5G. The sphere is far smaller than the wavelength, and a value for a range is a mean over photon energy. The dip is the lowest clear local minimum from 390 to 750 nm, and its place is only rough.", "The lowest plasmon is taken as the first energy at which ε₁ rises through zero with an ε₂ under 2, or under 5 if that zero is sharp. The strongest peak of energy loss can lie far higher. Over 8 eV ε₁ often grazes zero, so the plasmon can be many eV wide, and another zero could have counted. Its energy hasn't been tested against measurement."], "values": {"unscreened_plasma_energy_of_free_electrons_eV": 7.19, "least_unscreened_plasma_energy_over_polarisations_eV": 7.11, "polarisation_of_plasmon_and_onset": "none, as they are those of the mean ε", "lowest_plasmon_eV": 15.14, "interband_onset_eV": null, "reflectance_percent": {"450 nm": 55, "550 nm": 52, "633 nm": 57, "650 nm": 59}, "permittivity_at_633_nm": {"ε1": -2.9, "ε2": 22}, "dip_in_reflectance": {"wavelength_nm": 540, "reflectance_percent": 52}, "interband_ε2": {"0.5 eV": 37, "0.75 eV": 34, "1 eV": 35, "1.25 eV": 35, "1.5 eV": 34, "2 eV": 21, "3 eV": 24, "5 eV": 21}, "plasmonic_quality_−ε1/ε2_at_633_nm": 0.13, "colour_CIELAB": {"L*": 78, "a*": 3, "b*": -1, "C*": 3}, "sunlight_absorbed_by_an_opaque_piece_percent": 35, "daylight_through_a_10_nm_film_percent": 20, "width_of_hyperbolic_range_eV": 0.0, "absorption_of_a_small_sphere_in_water_um2_per_um3": {"400 to 700 nm": 11, "700 to 1350 nm": 3.9}, "mean_interband_ε2_from_800_to_2500_nm": 34}, "structure": {"cell": {"a": 4.505, "b": 6.377, "c": 13.514}, "sites": [["Ta", "4i", 0, 0, 0.3335], ["Nb", "2a", 0, 0, 0], ["W", "2d", 0.5, 0, 0.5], ["W", "4j", 0.5, 0, 0.1675], ["Mo", "4h", 0, 0.2506, 0.5], ["Mo", "8l", 0, 0.2497, 0.1665]], "relaxed_in": "r²SCAN", "starting_structure": "a calculated one from the Alexandria database"}, "ground_state": {"method": "r²SCAN", "program": "dft", "energy_above_hull_meV_per_atom": 3, "magnetic_order": "none"}, "notes_on_the_results": {"notes": ["The free electrons' plasma energy is 7.19 eV (7.1 along a, 7.3 along b and 7.2 along c). The mean ε₁ first rises through zero at 2.09 eV, but with an ε₂ of 21 that is too damped to count as a plasmon. The lowest zero that is sharp, or has little loss, is the plasmon at 15.14 eV.", "Up to 8 eV, the mean ε₂ of the transitions between bands has a local peak of 25 at 2.8 eV. It is already over 1 at 0.3 eV, the lowest energy that is looked at, so no onset is given. A clear window, in which it stays under 1 just above the plasmon, is looked for only where the plasmon lies under 5 eV.", "The absorption of a small sphere of it in water has no strong, clear peak between 0.5 and 5 eV, but rises to 25 μm² per μm³ by 5 eV. The sphere's plasmon needs ε₁ near −3.5 and a small ε₂."]}, "run_times": {"this_property": ["r²SCAN single point with independent-particle optics (12 atoms, 320 k-points, 160-point k-mesh for the optics, 203 bands, k·p interpolation between the k-points): 4.3 min on 4 vCPUs (AMD EPYC)."]}}